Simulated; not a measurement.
{"formula": "Na3Sm2YS6", "space_group": "C2/m", "property": "Bader charges", "method": {"name": "r²SCAN, with Bader's analysis of the density", "program": "our DFT code", "known_error": "In our tests on ten compounds of lanthanides with 4f in the core, our DFT code's charge on the lanthanide was 0.03 to 0.08 e higher than VASP's, and no other element's differed by more."}, "notes": ["A Bader charge is not an oxidation state: in a salt it's usually smaller, and in an alloy it also counts how the atoms share the space.", "Our own script averages the atoms' charges, and gives any maximum of the density on a bond between two like atoms of a non-metal or metalloid to those atoms.", "The remaining notes are on the crystal's structure and ground state.", "Sm is calculated as trivalent, with its 4f electrons held in the core, so their moment and levels are left out. Its PAW file is pslibrary's, regenerated with an added f projector that was set by agreement with VASP.", "Sm's empty 4f level may really lie below the conduction band, and narrow the gap.", "The gap in r²SCAN is usually too narrow, unless a real 4f level lies inside it."], "values": {"mean_charges_e": {"Na": 0.87, "Sm": 1.95, "Y": 2.04, "S": -1.42}, "mean_basin_volumes_Å3": {"Na": 9.4, "Sm": 17.6, "Y": 14.4, "S": 33.7}}, "structure": {"cell": {"a": 6.987, "b": 12.104, "c": 7.028, "beta": 109.36}, "sites": [["Na", "2a", 0, 0, 0], ["Na", "4g", 0, 0.3333, 0], ["Sm", "4h", 0, 0.1666, 0.5], ["Y", "2d", 0, 0.5, 0.5], ["S", "4i", 0.2488, 0, 0.7308], ["S", "8j", 0.2413, 0.3358, 0.7315]], "relaxed_in": "r²SCAN", "starting_structure": "a calculated one from the Alexandria database"}, "ground_state": {"method": "r²SCAN", "program": "our DFT code", "energy_above_hull_meV_per_atom": 1, "magnetic_order_without_4f_moments": "none"}, "run_times": {"this_property": ["Our DFT code, r²SCAN single point with Bader charges (12 atoms, 135 k-points): 24 s on 4 vCPUs (Intel Xeon)."]}}